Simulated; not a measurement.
{"formula": "VIrSi", "space_group": "F-43m", "property": "band gap", "method": {"name": "HSE06, without phonons or spin–orbit coupling, but for the values that name the coupling", "program": "dft", "known_error": "In our tests on nine compounds of Pd, Pt or Ir without moments, none an oxide, fluoride or chloride, HSE06 missed the measured gap by 0.3 eV on average, either way."}, "notes": ["In our tests on eight semiconductors of Ru or Ir, HSE06's gaps were 0.3 eV wider than measured on average, and r²SCAN's were the nearer in six.", "The change that spin–orbit coupling makes to the gap is from HSE06 made self-consistent with it."], "caution": "The crystal's structure or ground state is in some doubt; see the notes after the results.", "values": {"band_gap_eV": 1.15, "gap_type": "indirect", "valence_top_at": "L", "conduction_bottom_at": "X", "least_direct_gap_eV": 1.99, "least_direct_gap_at": "W", "band_gap_with_spin_orbit_eV": 1.08, "least_direct_gap_with_spin_orbit_eV": 1.8}, "structure": {"cell": {"a": 5.712}, "sites": [["V", "4a", 0, 0, 0], ["Ir", "4c", 0.25, 0.25, 0.25], ["Si", "4b", 0.5, 0.5, 0.5]], "relaxed_in": "r²SCAN", "starting_structure": "a calculated one from the Alexandria database"}, "ground_state": {"method": "r²SCAN", "program": "dft", "energy_above_hull_meV_per_atom": 62, "band_gap_eV": 0.46, "band_gap_with_spin_orbit_eV": 0.39, "magnetic_order": "none"}, "notes_on_the_results": {"notes": ["The remaining notes are on the crystal's structure and ground state.", "The crystal lies 62 meV per atom above another structure of this formula, one built by analogy with a form of MnIrSi, in space group Pnma."]}, "run_times": {"this_property": ["HSE06 single point with band energies, 2 runs (3 atoms, 7×7×7 k-mesh): 6 s (bands at 1 k-point) and 11 s (bands at 4 k-points) on 16 vCPUs (Intel Xeon).", "HSE06 single point (3 atoms, 4×4×4 k-mesh): 8 s on 16 vCPUs (Intel Xeon).", "HSE06+SOC single point (3 atoms, 4×4×4 k-mesh): 9 s on 16 vCPUs (Intel Xeon).", "Together these used 9.1 vCPU-minutes."]}}